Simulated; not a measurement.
{"formula": "Zn3P2S8", "space_group": "P-4n2", "property": "relaxed structure and ground state", "method": {"name": "optB88-vdW", "program": "VASP 6.6.1", "in_general": "The crystal is relaxed with density functional theory in VASP, a plane-wave PAW code, using optB88-vdW, a nonlocal van der Waals functional, with spin. DFT starts from a learned potential's guess (PET-MAD or PET-OMat) where that lies near the starting structure, and from the starting structure too where the guess goes far. A few collinear magnetic orders are tried wherever a moment survives, and the relaxation keeps the starting symmetry unless such an order lowers it. All this is at 0 K, for perfectly ordered crystals, without zero-point energy, spin–orbit coupling or a Hubbard U. VASP gives the energies, forces and stresses, and our own optimiser moves the atoms and the cell, with the stress corrected for the finite cutoff."}, "values": {"volume_Å3_per_atom": 21.51, "density_g_per_cm3": 3.06, "formation_energy_eV_per_atom": -0.508, "band_gap_eV": 2.27, "least_direct_gap_eV": 2.27, "magnetic_order": "none"}, "structure": {"cell": {"a": 7.793, "c": 9.209}, "sites": [["Zn", "2a", 0, 0, 0], ["Zn", "4h", 0, 0.5, 0.0157], ["P", "4f", 0.2435, 0.2565, 0.25], ["S", "8i", 0.0165, 0.748, 0.8592], ["S", "8i", 0.0296, 0.2333, 0.3757]], "relaxed_in": "optB88-vdW", "starting_structure": "a measured one from the Crystallography Open Database", "before_relaxation": {"space_group": "P-4n2", "cell": {"a": 7.823, "c": 9.053}, "sites": [["Zn", "2a", 0, 0, 0], ["Zn", "4h", 0, 0.5, 0.0191], ["P", "4f", 0.2446, 0.2554, 0.25], ["S", "8i", 0.0216, 0.747, 0.8615], ["S", "8i", 0.0325, 0.234, 0.374]]}}, "measured": ["Measured at an unlisted temperature: a = 7.823 Å and c = 9.053 Å (Jörgens et al., Zeitschrift für anorganische und allgemeine Chemie 628, 1765, 2002; COD 1531661). The relaxed volume is 0.9% larger. In the measured cell, the relaxed fractional coordinates put every atom within 0.05 Å of its measured place."], "notes_on_the_results": {"notes": ["Relaxed Zn₃P₂S₈: space group P-4n2, 26 atoms in the primitive cell, 21.51 Å³ per atom, 3.06 g/cm³", "Neighbours: Zn1 has 4 S at 2.36 Å [ZnS₄ tetrahedron]. Zn2 has 4 S (2 at 2.32 and 2 at 2.41 Å) [ZnS₄ tetrahedron, angles 103 to 129°]. P has 4 S (2 at 2.04 and 2 at 2.12 Å). S1 has 1 P at 2.12 Å and 2 Zn at 2.36 and 2.41 Å. S2 has 1 P at 2.04 Å and 1 Zn at 2.32 Å (P–S–Zn 104°). The shortest Zn–Zn distance is 3.90 Å.", "Formation energy: −0.508 eV per atom, from hcp Zn (space group P6_3/mmc), black P (space group Cmce; measured enthalpies usually start from red P or else from white P, which lies higher) and orthorhombic S₈ (space group Fddd).", "Magnetism: no moments survive from a start with parallel spins.", "Band gap (optB88-vdW): 2.27 eV, direct, at Γ."]}, "run_times": {"this_calculation": ["The learned potential PET-MAD, first guess at the structure, which DFT may not use (26 atoms): 10 s on 4 vCPUs (AMD EPYC).", "VASP, optB88-vdW single point, 2 runs (26 atoms): 1.7 min (36 k-points) and 2.0 min (8 k-points, spin-polarised, light settings) on 32 vCPUs (AMD EPYC).", "The learned potential PET-OMat, finite-difference Hessian to precondition DFT's relaxation (26 atoms): 11 s on 4 vCPUs (AMD EPYC).", "VASP, optB88-vdW relaxation (26 atoms, 8 k-points, 4 steps): 4.0 min on 32 vCPUs (AMD EPYC).", "VASP, optB88-vdW single point with band energies (26 atoms, 3×3×3 k-mesh, bands at 32 k-points): 3.6 min on 32 vCPUs (AMD EPYC).", "Together these used 6.0 vCPU-hours."]}}